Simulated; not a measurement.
{"formula": "CaLaF5", "space_group": "C2/c", "property": "band gap", "method": {"name": "HSE06, without phonons or spin–orbit coupling, but for the values that name the coupling", "program": "dft"}, "values": {"band_gap_eV": 9.03, "gap_type": "direct", "valence_top_at": "Γ", "conduction_bottom_at": "Γ", "least_direct_gap_eV": 9.03, "band_gap_with_spin_orbit_eV": 8.99}, "structure": {"cell": {"a": 4.362, "b": 15.895, "c": 5.716, "beta": 93.58}, "sites": [["Ca", "4e", 0, 0.1854, 0.25], ["La", "4e", 0, 0.4209, 0.25], ["F", "4e", 0, 0.8647, 0.25], ["F", "8f", -0.0005, 0.3005, -0.0089], ["F", "8f", 0.2482, 0.4507, 0.624]], "relaxed_in": "r²SCAN", "starting_structure": "a guess, made by putting other elements into a structure that a learned potential had relaxed, and scaling its cell"}, "ground_state": {"method": "r²SCAN", "program": "dft", "energy_above_hull_meV_per_atom": 142, "band_gap_eV": 7.42, "magnetic_order": "none"}, "notes_on_the_results": {"notes": ["The gap with spin–orbit coupling is HSE06's, less the 0.04 eV that the coupling takes from the gap in r²SCAN on this structure."], "on_the_method": {"known_error": "In our tests on 19 halides to which it gave over 6 eV, HSE06 was 2 eV narrower than the measured gap on average."}}, "run_times": {"this_property": ["HSE06 single point with band energies (14 atoms, 36 k-points, bands at 7 k-points): 19 s on 16 vCPUs (AMD EPYC).", "r²SCAN+SOC single point with band energies (14 atoms, 48 k-points, with a search for the band edges over many further k-points): 17 s on 16 vCPUs (AMD EPYC).", "Together these used 9.6 vCPU-minutes.", "Of these, the runs added for a study of the band edges with spin–orbit coupling (methods run: r²SCAN+SOC) used 4.5 vCPU-minutes.", "A calculation may also rest on runs that weren't added for it."]}}